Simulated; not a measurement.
{"title": "GaH(g) → GaH*, on H-covered AlN(0001)-2×2 with N adatoms", "sort": "adsorption of a growth species", "process": "epitaxy on AlN from the vapour, or its doping, pretreatment or contamination", "equation": "GaH(g) → GaH*", "surface": "H-covered AlN(0001)-2×2 with N adatoms: the face that ends in Al, with one adatom over a hollow and one rest atom in each 2×2 unit. Each dangling bond bears H. In the equation, * marks a group on the surface.", "molecules": ["gallium monohydride"], "series": [{"series": "adsorption of a growth species, as the reaction changes (crystal: AlN; face: (0001)-2×2 with N adatoms; cover: H)", "what_changes": "the reaction", "here": "GaH(g) → GaH*"}, {"series": "adsorption of a growth species, as the crystal changes (reaction: GaH(g) → GaH*; face: (0001)-2×2 with N adatoms; cover: H)", "what_changes": "the crystal", "here": "AlN"}, {"series": "adsorption of a growth species, as the face changes (reaction: GaH(g) → GaH*; crystal: AlN; cover: H)", "what_changes": "the face", "here": "(0001)-2×2 with N adatoms"}], "method": {"slab": "The slab has 8 atomic layers, and was built at the bulk's r²SCAN+rVV10 lattice constants. Its lowest two layers are held, as is the underside's ending of H on three dangling bonds in four and BF₃ on the fourth. The top's reconstruction and cover were chosen, and weren't tested against others. For this record DFT relaxed all but the 45 held atoms of the slab's 126 (Al₄₈B₃N₅₁H₁₅F₉), in a periodic cell of 10.75 by 10.75 Å at 120° (1.00 nm²) that is 27.5 Å high.", "dft": "Plane-wave PAW DFT in our DFT code, with a cutoff of 570 eV (around which the plane waves fade out), a 2×2 mesh of k-points shifted from Γ by 0.5 and 0.5 of a step, Gaussian smearing of 0.02 eV and a dipole correction. Each gas is one molecule in a box, at the same cutoff. Structures were converged on r²SCAN+rVV10's own forces, to 0.03 eV/Å unless a doubt says otherwise, by our optimiser, in which a learned potential only chooses the next point. Each energy is then a single point with a search for lower electronic states, magnetic ones included. The values in HSE06-D3(BJ), rev-vdW-DF2, RPBE and ωB97M-V are such single points on r²SCAN+rVV10's structures, and not those methods' own minima or saddles. RPBE has no dispersion term, so can put a state that dispersion binds, as it does a large adsorbed molecule, far too high.", "search": "Where a state's sites or forms were searched, that was done with the potential PET-MAD (PET-MAD-S 1.6, learned from r²SCAN without spin), with D3(BJ) added. DFT relaxed the lowest few, and its lowest is given, passing over any that were seen to have split or swapped atoms. A lower form may exist."}, "known_errors": ["This sort of step hasn't been checked against measurements. Where 17 of our saddles' energies from the gas were set against experiments, mostly for small molecules on silicon and metals, r²SCAN+rVV10 was off by 0.38 eV on average (70% of their mean size), and too low in 16. On the same structures the error was 0.30 eV (55%) in rev-vdW-DF2, 0.28 eV (51%) in RPBE.", "On our structures, mostly of non-metals, VASP's single points repeated 133 of r²SCAN+rVV10's barriers to 0.008 eV on average (1% of their mean size), and 159 reaction energies to 0.012 eV (1%). A finer k-mesh moved such values by under 0.01 eV on average (under 1%), and by 0.17 eV at most.", "Energies are electronic ones, extrapolated to no smearing, with no zero-point, thermal or entropy terms and no spin–orbit coupling. They hold for this slab and coverage, and the slab's size wasn't varied for this case."], "doubts": ["Some of these results are doubtful; see the notes after them."], "values": [{"quantity": "adsorption energy", "definition": "The energy with the molecule in the lowest place that was found, less that of the surface and the molecule apart, so it's negative where it binds. No path from the gas was calculated. Forms in which it takes a covering atom from the surface, which can lie lower, were passed over.", "eV": {"r²SCAN+rVV10": -2.05, "HSE06-D3(BJ)": -2.13, "rev-vdW-DF2": -1.67, "RPBE": -1.26, "ωB97M-V": -1.86}, "agreement": "The slab's 4 methods with dispersion agree on the sign, and span 0.46 eV, or 22% of r²SCAN+rVV10's value. RPBE, without dispersion, has the same sign as r²SCAN+rVV10."}], "states": {"about": "All of these are r²SCAN+rVV10's, unless a key names another method. An atom's number is its place in the cell, and a bonded neighbour is any atom within about 1.3 times the sum of the covalent radii, which at a saddle can be a mere contact. A slab's gap and edges are those of the whole thin slab at its k-points, surface states and underside included, so they aren't the material's own. Those points omit Γ, so they can overstate even the slab's gap, and serve only to compare states. Where a molecule has no bound empty level, its LUMO is a state of its box. The dipole is the whole cell's, and is positive where its positive end is on top.", "each": [{"state": "the surface", "formula": "Al₄₈B₃N₅₁H₁₅F₉", "forms_relaxed_by_dft": 1, "gap_eV": {"r²SCAN+rVV10": 4.36, "HSE06-D3(BJ)": 5.11}, "band_edges_from_the_vacuum_eV": {"r²SCAN+rVV10": {"highest_filled": -6.33, "lowest_empty": -1.97}, "HSE06-D3(BJ)": {"highest_filled": -6.86, "lowest_empty": -1.75}}, "dipole_e_Å": 1.11}, {"state": "GaH in the gas", "formula": "GaH", "bonded_neighbours_Å": {"Ga1": "H2 1.67", "H2": "Ga1 1.67"}, "bader_charges_e": {"Ga1": 0.51, "H2": -0.51}, "homo_lumo_gap_eV": {"r²SCAN+rVV10": 3.02, "HSE06-D3(BJ)": 3.52}}, {"state": "GaH on the surface", "formula": "Al₄₈GaB₃N₅₁H₁₆F₉", "forms_relaxed_by_dft": 3, "bonded_neighbours_Å": {"Ga127": "H128 1.56, N119 1.97, Al10 2.46", "H128": "Ga127 1.56"}, "bader_charges_e": {"Ga127": 0.32, "H128": -0.39}, "gap_eV": {"r²SCAN+rVV10": 3.25, "HSE06-D3(BJ)": 3.83}, "band_edges_from_the_vacuum_eV": {"r²SCAN+rVV10": {"highest_filled": -5.48, "lowest_empty": -2.23}, "HSE06-D3(BJ)": {"highest_filled": -5.81, "lowest_empty": -1.98}}, "dipole_e_Å": 0.92, "positions_Å": "Al10 3.63 6.29 16.14; N119 2.37 4.11 17.61; Ga127 3.26 5.64 18.48; H128 3.16 5.49 20.03"}]}, "notes_on_the_results": {"doubts": ["With the molecule on it, the slab's own Al10–N119 parted, so the adsorption energy includes that opening."]}, "run_times": ["relaxations with the learned potential PET-MAD and D3(BJ) (128 atoms): 281 s on 8 vCPUs (AMD EPYC).", "r²SCAN+rVV10 relaxation in our DFT code, with the learned potential PET-MAD choosing the steps, 4 runs (126 to 128 atoms): 80 to 520 s each on 16 vCPUs (AMD EPYC, AMD EPYC 9755, Intel Xeon).", "r²SCAN+rVV10 single point in our DFT code, with a search for lower electronic states, 4 runs (126 to 128 atoms): 93 to 199 s each on 16 vCPUs (AMD EPYC, Intel Xeon, Intel Xeon 6975P-C).", "rev-vdW-DF2 single point in our DFT code, with a search for lower electronic states, 2 runs (126 to 128 atoms): 159 to 259 s each on 16 vCPUs (AMD EPYC 9755, Intel Xeon).", "RPBE single point in our DFT code, with a search for lower electronic states, 2 runs (126 to 128 atoms): 91 to 131 s each on 16 vCPUs (AMD EPYC, Intel Xeon).", "HSE06-D3(BJ) single point in our DFT code, with a search for lower electronic states, 2 runs (126 to 128 atoms): 817 to 971 s each on 16 vCPUs (Intel Xeon).", "ωB97M-V single point in our DFT code, with a search for lower electronic states, 2 runs (126 to 128 atoms): 1,478 to 2,449 s each on 16 vCPUs (AMD EPYC).", "r²SCAN+rVV10 relaxation of a molecule in our DFT code, with the learned potential PET-MAD choosing the steps (2 atoms): 35 s on 8 vCPUs (AMD EPYC).", "r²SCAN+rVV10 single point of a molecule in our DFT code, with a search for lower electronic states (2 atoms): 52 s on 8 vCPUs (AMD EPYC).", "rev-vdW-DF2 single point of a molecule in our DFT code, with a search for lower electronic states (2 atoms): 16 s on 8 vCPUs (AMD EPYC).", "RPBE single point of a molecule in our DFT code, with a search for lower electronic states (2 atoms): 9 s on 8 vCPUs (AMD EPYC).", "HSE06-D3(BJ) single point of a molecule in our DFT code, with a search for lower electronic states (2 atoms): 16 s on 8 vCPUs (AMD EPYC).", "ωB97M-V single point of a molecule in our DFT code, with a search for lower electronic states (2 atoms): 58 s on 8 vCPUs (AMD EPYC)."]}